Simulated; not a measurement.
{"formula": "CeAc2CuS5", "space_group": "Cmc2_1", "property": "electric field gradients and quadrupole couplings", "method": {"name": "r²SCAN", "program": "dft", "known_error": "In our tests on 74 crystals, none a known magnet or with a U, 83 quadrupole couplings lay typically 10% from the measured ones, but small ones can be far off, and in four salts with nearly degenerate d orbitals Fe's Mössbauer splittings were mostly 1.6 to 3 times too large."}, "notes": ["The gradients are for atoms at rest. Vzz is the tensor's principal value of largest size. A coupling is the size of eQVzz/h, for the isotope's tabulated quadrupole moment Q (Stone, IAEA, INDC(NDS)-0833, 2021). A site's number counts its element's sites in the structure's order.", "Spin–orbit coupling is left out, which can move the gradients at and beside Ce. In our tests it moved some heavy elements' by next to nothing, and Bi's in Bi₂Se₃ by over half.", "We haven't compared a gradient at Ac1 and Ac2 with measurement, so the known error doesn't cover it.", "The gradients are those of the magnetic state, whose order, uneven filling of the orbitals or slight distortion can give a site a gradient or an asymmetry that the structure's symmetry forbids. Where it makes a site's atoms differ, the largest is given. An NQR line leaves out the hyperfine field of that order, which would split it.", "The remaining notes are on the crystal's structure and ground state.", "r²SCAN leaves the 4f electron of trivalent Ce at the Fermi level, which can make an insulator a metal. A partly filled 4f shell has several states in r²SCAN, and a calculation can end in one that is up to 0.1 eV per atom above the lowest.", "r²SCAN can give a metal moments that are too large, or that the real one lacks, and can choose the wrong order."], "caution": "Some of these results are doubtful; see the notes after them.", "values": {"sites": {"Ce": {"Vzz_1e21_V_per_m2": null}, "Cu": {"Vzz_1e21_V_per_m2": 3.68, "asymmetry": 0.05, "Vzz_axis": "along b", "isotope": "63Cu", "quadrupole_coupling_size_MHz": 19.6, "highest_NQR_line_MHz": 9.8}, "Ac1": {"Vzz_1e21_V_per_m2": -9.67, "asymmetry": 0.83}, "Ac2": {"Vzz_1e21_V_per_m2": 7.03, "asymmetry": 0.04}, "S1": {"Vzz_1e21_V_per_m2": 4.61, "asymmetry": 0.99, "isotope": "33S", "quadrupole_coupling_size_MHz": 7.73, "highest_NQR_line_MHz": 4.45}, "S2": {"Vzz_1e21_V_per_m2": -1.89, "asymmetry": 0.02, "isotope": "33S", "quadrupole_coupling_size_MHz": 3.18, "highest_NQR_line_MHz": 1.59}, "S3": {"Vzz_1e21_V_per_m2": 3.22, "asymmetry": 0.2, "isotope": "33S", "quadrupole_coupling_size_MHz": 5.41, "highest_NQR_line_MHz": 2.72}, "S4": {"Vzz_1e21_V_per_m2": -3.23, "asymmetry": 0.39, "isotope": "33S", "quadrupole_coupling_size_MHz": 5.42, "highest_NQR_line_MHz": 2.78}, "S5": {"Vzz_1e21_V_per_m2": 2.34, "asymmetry": 0.42, "isotope": "33S", "quadrupole_coupling_size_MHz": 3.93, "highest_NQR_line_MHz": 2.03}}}, "structure": {"cell": {"a": 4.117, "b": 17.024, "c": 12.516}, "sites": [["Ce", "4a", 0, 0.1769, 0], ["Cu", "4a", 0, 0.452, 0.394], ["Ac", "4a", 0, 0.1131, 0.6664], ["Ac", "4a", 0, 0.1225, 0.3184], ["S", "4a", 0, 0.0153, 0.9764], ["S", "4a", 0, 0.2981, 0.6585], ["S", "4a", 0, 0.3174, 0.3398], ["S", "4a", 0, 0.3434, 0.9929], ["S", "4a", 0, 0.4914, 0.7269]], "relaxed_in": "r²SCAN", "starting_structure": "a calculated one from the Alexandria database"}, "ground_state": {"method": "r²SCAN", "program": "dft", "energy_above_hull_meV_per_atom": 10, "magnetic_order": "ferromagnetic", "kind_of_order_is_decided_in_this_method": false}, "notes_on_the_results": {"notes": ["In 10²¹ V/m², Vzz comes out as −8.1 (asymmetry 0.65) at Ce. That isn't given as a value, since the f shell may be partly filled, and this calculation can't be relied on for which of its orbitals are filled.", "At Cu, a coarser mesh of k-points changes the gradient by 6%.", "Among the atoms of Cu, Vzz lies along 2 different directions.", "By Löwdin's projections, Cu's d orbitals hold 9.75 electrons, and dxy + dx²−y² − (dxz + dyz)/2 − dz² is +0.03, with z along the axis of Vzz. These counts move charge from anions to cations, so they compare only between sites with like neighbours, and to about 0.03 electron. A positive imbalance makes Vzz more positive, but uneven p orbitals, which aren't counted, often outweigh it.", "At Ac1, Ac2, S1, S2, S3, S4 and S5, a coarser mesh of k-points may change the gradient by up to a quarter, or by 0.04 × 10²¹ V/m² where it is small.", "Where the asymmetry is near 1, Vzz's sign and axis say little.", "The remaining notes are on the crystal's structure and ground state.", "The magnetic order is undecided, since the lowest states are too close to rank with confidence.", "The magnetic order is in doubt, since the runs that ranked the orders may have filled the orbitals differently.", "The ground state's bands, in r²SCAN, touch or overlap only slightly, and that functional can close a real gap."]}, "run_times": {"this_property": ["r²SCAN single point with electric field gradients, 2 runs (18 atoms, spin-polarised): 2.3 min (192 k-points) and 7.4 min (432 k-points) on 16 vCPUs.", "r²SCAN single point (18 atoms, 192 k-points, spin-polarised): 4.8 min on 16 vCPUs (Intel Xeon).", "Together these used 3.9 vCPU-hours."]}}